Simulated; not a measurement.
{"formula": "Lu5Y3O12", "space_group": "I2_12_12_1", "property": "band gap under pressure", "method": {"name": "r²SCAN, from cells of slightly less and more volume with the shape and atoms relaxed, at 0 K", "program": "dft", "known_error": "In our tests of r²SCAN on nine mostly stiff crystals without moments, the gap's dE/d ln V was on average 1.0 eV from the measured one and its dE/dP 7 meV per GPa, though a soft crystal's error per GPa can be many times that."}, "notes": ["The remaining notes are on the crystal's structure and ground state.", "The gap in r²SCAN is typically 20 to 30% too narrow, by our tests."], "structure": {"cell": {"a": 10.451, "b": 10.452, "c": 10.448}, "sites": [["Lu", "4a", 0.2169, 0, 0.25], ["Lu", "4a", 0.7183, 0, 0.25], ["Lu", "4b", 0.25, 0.7181, 0], ["Lu", "4c", 0, 0.25, 0.2828], ["Lu", "4c", 0, 0.25, 0.7809], ["Y", "4b", 0.25, 0.2187, 0], ["Y", "8d", -0.0003, 0.4983, 0.501], ["O", "8d", 0.0966, 0.141, 0.1317], ["O", "8d", 0.1002, 0.3556, 0.6301], ["O", "8d", 0.1302, 0.0993, 0.8552], ["O", "8d", 0.1306, 0.4003, 0.357], ["O", "8d", 0.1412, 0.3717, 0.8986], ["O", "8d", 0.1436, 0.1307, 0.4006]], "relaxed_in": "r²SCAN", "starting_structure": "a guess, made by putting other elements into another crystal's structure, and relaxing or resizing it with learned potentials"}, "values": {"gap_slope_with_pressure_meV_per_GPa": 19.1, "gap_slope_with_log_volume_eV": -3.02, "least_direct_gap_slope_with_log_volume_eV": -3.03, "hydrostatic_bulk_modulus_GPa": 159}, "ground_state": {"method": "r²SCAN", "program": "dft", "energy_above_hull_meV_per_atom": 2, "band_gap_eV": 4.36, "magnetic_order": "none"}, "notes_on_the_results": {"notes": ["With 2% less and more volume (steps of 0.02 in ln V), and the shape and atoms relaxed, the pressure changes by +3.31 and −3.04 GPa, which is a bulk modulus of 159 GPa. Each 1% of volume changes a by 0.33%, b by 0.33% and c by 0.33%.", "The r²SCAN gap changes by +59 meV when squeezed and by −62 meV when stretched, so dE/d ln V is −3.02 eV and dE/dP is 19.1 meV per GPa.", "The gap stays direct, so the least direct gap has nearly the same slope."]}, "run_times": {"this_property": ["r²SCAN relaxation in a fixed cell, 6 runs (40 atoms, 72 k-points): from 32 s (1 step) to 66 s (4 steps) on 16 vCPUs (AMD EPYC), summing to 5.4 min.", "r²SCAN single point with band energies, 3 runs (40 atoms, 3×3×3 k-mesh, bands at 13 k-points): 19 to 27 s each on 16 vCPUs (AMD EPYC), summing to 66 s.", "Together these used 1.7 vCPU-hours."]}}